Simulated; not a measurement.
{"formula": "CaMgNiGe2", "space_group": "I-4m2", "property": "plasma frequency and Fermi velocity", "method": {"name": "r²SCAN", "program": "The DFT code and BoltzTraP2 26.3.1", "known_error": "In our tests on 28 metals, its plasma frequencies missed the measured ones by 13% in the median and were mostly too high, most of all in the magnets Fe and FeSn, at 1.7 and 2.6 times the measured."}, "notes": ["BoltzTraP2 interpolated the bands from 210 irreducible k-points. The sums over the Fermi surface are at 300 K, without spin–orbit coupling. The plasma frequency is Drude's, unscreened. All electrons are taken to have one mean free path λ, which isn't calculated. Correlations that make electrons heavier are left out."], "values": {"plasma_frequency_eV": 4.08, "rms_fermi_velocity_1e5_m_per_s": 5.69, "resistivity_times_mean_free_path_1e-16_ohm_m2": 17.5, "lowest_plasma_frequency_eV": 3.75, "highest_plasma_frequency_eV": 4.24, "resistivity_times_mean_free_path_along_best_axis_1e-16_ohm_m2": 16.5, "resistivity_times_mean_free_path_along_worst_axis_1e-16_ohm_m2": 19.8}, "structure": {"cell": {"a": 4.107, "c": 10.959}, "sites": [["Ca", "2a", 0, 0, 0], ["Mg", "2c", 0, 0.5, 0.25], ["Ni", "2d", 0, 0.5, 0.75], ["Ge", "4e", 0, 0, 0.3872]], "relaxed_in": "r²SCAN", "starting_structure": "a calculated one from the Alexandria database"}, "ground_state": {"method": "r²SCAN", "program": "dft", "energy_above_hull_meV_per_atom": 92, "magnetic_order": "none"}, "notes_on_the_results": {"notes": ["The plasma frequency is 4.24 eV in the ab plane and 3.75 along c, with a root mean square of 4.08. On their own k-mesh, these sums have 0.36 states per eV and atom at the Fermi level.", "The resistivity times λ is 16.5 × 10⁻¹⁶ Ω m² in the ab plane and 19.8 along c, with a harmonic mean of 17.5."]}, "run_times": {"this_property": ["r²SCAN single point with band energies, 3 runs (5 atoms, 512 k-points): from 13 s (bands at 89 k-points) to 30 s (bands at 320 k-points) on 4 vCPUs (AMD EPYC), summing to 60 s.", "BoltzTraP2, band interpolation and Boltzmann transport, 2 runs (5 atoms, 3 bands): 5 s (89 irreducible k-points) and 6 s (210 irreducible k-points) on 4 vCPUs (Intel Xeon).", "Together these used 4.7 vCPU-minutes."]}}